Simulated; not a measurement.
{"formula": "AgCdMnCl6", "space_group": "P-31c", "property": "band gap", "method": {"name": "HSE06, without phonons or spin–orbit coupling", "program": "dft", "known_error": "In our tests HSE06 and r²SCAN disagreed on which magnets are half-metals, as on Co₂MnSi and Co₂FeSi, and we have no test of one spin's gap against measurement."}, "notes": ["HSE06 exaggerates a metal's splitting of the spins, and can make a half-metal of one that really has no such gap, or no moments.", "The calculation keeps the crystal's symmetry, so it could miss a gap that needs orbitals or charges to order, or atoms to pair.", "The remaining notes are on the crystal's structure and ground state.", "r²SCAN+U can choose the wrong magnetic order, or give one to a crystal that really has none."], "caution": "The crystal's structure or ground state is in some doubt; see the notes after the results.", "values": {"band_gap_eV": 0.0, "gap_of_one_spin_eV": 4.56, "sizes_of_the_largest_moments_within_atomic_spheres_μB": {"Mn": 4.18, "Ag": 0.17}}, "structure": {"cell": {"a": 6.439, "c": 11.678}, "sites": [["Ag", "2b", 0, 0, 0], ["Cd", "2c", "1/3", "2/3", 0.25], ["Mn", "2d", "2/3", "1/3", 0.25], ["Cl", "12i", 0.0214, 0.3543, 0.6287]], "relaxed_in": "r²SCAN+U (U = 1.7 eV on Mn)", "starting_structure": "a calculated one from the Alexandria database"}, "ground_state": {"method": "r²SCAN+U", "program": "dft", "energy_above_hull_meV_per_atom": 26, "band_gap_eV": 0.0, "magnetic_order": "ferromagnetic"}, "notes_on_the_results": {"notes": ["The valence and conduction bands overlap, by at least 0.26 eV.", "It is a half-metal in HSE06: the minority spin has a gap of 4.56 eV, with the Fermi level about 0.8 eV above the gap's lower edge.", "In r²SCAN+U it is a half-metal too.", "The remaining notes are on the crystal's structure and ground state.", "The Mn ions lie on a symmetry axis and, by a rough count from the net moment, may have their d level partly filled. Uniform strains that split it led to no clearly lower state, but no run started from a Jahn–Teller distortion that alternates from ion to ion. So r²SCAN+U could have missed a gap that needs such a distortion, or an order of the orbitals or charges.", "The crystal comes out as a metal with its U, which suits insulators: a U favours moments, and an order of charges or orbitals that would open a gap can be missed."]}, "run_times": {"this_property": ["HSE06 single point with band energies (18 atoms, 48 k-points, bands at 11 k-points, spin-polarised): 4.6 min on 16 vCPUs (Intel Xeon).", "HSE06 single point with band energies (18 atoms, 48 k-points, bands at 11 k-points, spin-polarised): 2.1 min on 32 vCPUs (Intel Xeon).", "PBEsol+U single point, 2 runs (18 atoms, 12 k-points, spin-polarised): 13 s each on 4 vCPUs (Intel Xeon).", "PBEsol+U search for the lowest filling of the orbitals (18 atoms, 12 k-points, spin-polarised, light settings): 17 s on 4 vCPUs (Intel Xeon).", "Together these used 2.4 vCPU-hours."]}}